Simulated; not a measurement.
{"property": "adsorption energy beyond DFT", "adsorbate": "CO", "adsorbate_name": "carbon monoxide", "adsorbate_formula": "CO", "surface": "bare monoclinic HfO₂(-111)", "series": ["Adsorption of light diatomic gases on bare monoclinic HfO₂(-111), changing the molecule", "Adsorption of CO on bare oxides, changing the oxide", "Adsorption of CO on bare HfO₂, changing its form and face", "Adsorption of CO on monoclinic HfO₂(-111), changing how the surface is ended"], "definition": "The energy of the slab with one adsorbate, less those of the relaxed clean slab and the free adsorbate, so that a negative one means binding. It has no zero-point, thermal or spin–orbit term.", "slab": "The slab was cut from the bulk crystal, with 3 trilayers, of which the lowest is held. Its back is bare and relaxed. Its cell has 72 O and 36 Hf, and one adsorbate on one side, which is 0.76 per nm².", "structures": "A value beyond DFT is from single points on r²SCAN+rVV10's lattice and structures, and not at its own minimum. The structure with the adsorbate is the lowest found in which it stays whole, from poses that learned potentials proposed. Its C is bonded to 1 Hf of the surface.", "methods": {"RPA": "Exact exchange and the RPA's correlation on PBEsol's orbitals, with PAW, cutoffs of 570 eV for the orbitals and 200 eV for the response, and the DFT code's own corrections for that cutoff and for the mesh. It takes the whole slab, without spin, in a cell 22 Å high, with the Γ point, and the free adsorbate in a box. rSE adds renormalised single excitations.", "the functionals": "Plane-wave PAW DFT, with a dipole correction and Gaussian smearing of 0.01 eV, extrapolated to none. r²SCAN+rVV10 relaxed the slabs at a cutoff of 570 eV with the Γ point. rev-vdW-DF2, RPBE-D3, HSE06-D3 and ωB97M-V are self-consistent single points on those structures, at 510 eV (570 for ωB97M-V). D3 is the dftd3 library's, with zero damping for RPBE and Becke–Johnson damping for HSE06. The free adsorbate is in a box, at Γ. The DFT code's cutoffs are the middle of a smooth edge, and its single points have its search for lower electronic states. The slab's runs have no spin, and that with the adsorbate was tested for a magnetic state."}, "known_errors": {"beyond DFT": "This sort of face and adsorbate is unchecked against measurements. Against 13 measured energies of small molecules on bare TiO₂, RPA+rSE erred by 0.23 eV (29%) on average, nearly all by binding too strongly, which missed our marks; RPA erred by 0.06 eV (8%) on average, which met our marks; r²SCAN+rVV10 erred by 0.14 eV (18%) in the same cases. rSE can overshoot in bonds to a metal with an empty d shell. In 76 adsorptions on covalent faces, mostly weak ones (with a median of 0.4 eV), correcting a cluster to CCSD(T) moved RPA+rSE by 0.03 eV (6%) on average, and the RPA alone lay 0.09 eV (17%) from the result. In tests of convergence alone, a finer mesh or a higher response cutoff moved the RPA by 0.01 eV (1%) on average.", "the functionals": "Against 25 measured energies of small molecules on bare MgO, TiO₂ and ZnO, r²SCAN+rVV10 passed our check. It missed them by 0.12 eV on average (20% of their mean), always binding too strongly, and changes between like cases by 0.08 eV (23%). The other methods' errors in the energies were 9% in rev-vdW-DF2, 17% in RPBE-D3, 24% in HSE06-D3 and 19% in ωB97M-V. In 76 adsorptions of molecules on silicon and, less often, its oxide and nitride, mostly weak ones, the mean differences from our values corrected to CCSD(T) were 8% (0.05 eV) for r²SCAN+rVV10, 10% for rev-vdW-DF2, 12% for ωB97M-V, 15% for RPBE-D3 and 17% for HSE06-D3. In 70 random cases, two searches that were at least as thorough as this one differed by over 0.05 eV in five (by up to 1.2 eV, or about 50%), and in a sixth only one of them found a minimum with the molecule whole. So a lower structure is missed in a few per cent or more. In 25 cases, 1.3 to 2 times the area moved the energy by 0.02 eV on average (1%), and 0.19 at most. In 27 cases on nine crystalline faces, a slab half as thick again moved it by 0.01 eV on average (1%) and 0.08 at most, but on rutile TiO₂(110) the thickness moved it by up to 0.3 eV (12%)."}, "adsorption_energy_eV": {"RPA+rSE": -0.61, "RPA": -0.41, "r²SCAN+rVV10": -0.62, "rev-vdW-DF2": -0.54, "RPBE-D3": -0.43, "HSE06-D3": -0.58, "ωB97M-V": -0.54}, "agreement": "All the methods agree on the sign.", "parts_of_RPA+rSE_eV": {"without_correlation": 0.17, "RPA_correlation": -0.58, "single_excitations": -0.2}, "structure": {"about": "In Å, from the slab's nearest atom, with z along the outward normal.", "cell_ang": [[11.87, 0.0, 0.0], [-4.945, 11.033, 0.0], [0.0, 0.0, 26.0]], "adsorbate": ["C 0.54 0.42 2.41", "O 0.81 0.74 3.45"], "nearest_atoms_of_the_slab": ["Hf 0.00 0.00 0.00", "O -0.61 2.11 0.57", "O 2.03 0.58 -0.07", "O -1.20 -1.56 0.66", "O 1.24 -1.74 0.17", "O 2.12 3.04 1.11", "O -2.02 0.47 -0.81", "Hf 3.15 -1.21 -0.35", "Hf 0.61 3.94 0.20", "Hf 3.22 2.25 -0.33"]}, "run_times": ["the RPA on PBEsol's orbitals, in the DFT code, 2 runs (108 to 110 atoms): 67 to 72 s each on one H200.", "the RPA on PBEsol's orbitals, for the free adsorbate, in the DFT code (2 atoms): 14 s on one H200."]}